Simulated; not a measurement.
{"formula": "ZnIn2Ga2", "space_group": "R-3m", "property": "optical response and colour of a metal", "method": {"name": "r²SCAN", "program": "dft", "known_error": "In our tests on 21 metals, its reflectance near 633 nm missed the measured one by 4 percentage points in the median, but by 19 to 28 in copper, TiN and AuAl₂, and in an earlier test by 38 in VN."}, "notes": ["The spectrum is that of independent particles, without local fields or spin–orbit coupling. The free electrons' damping isn't calculated, but taken as 0.1 eV. The transitions between bands are smeared by 0.1 eV, and their lifetimes, which would smooth peaks and dips, are left out.", "A reflectance is a flat surface's at normal incidence, and the colour is that of its mirror reflection in daylight. They and ε are means over polarisations. The film is free-standing and has that mean ε, and the sunlight is AM1.5G. The sphere is far smaller than the wavelength, and a value for a range is a mean over photon energy.", "The lowest plasmon is taken as the first energy at which ε₁ rises through zero with an ε₂ under 2, or under 5 if that zero is sharp. The strongest peak of energy loss can lie far higher. Over 8 eV ε₁ often grazes zero, so the plasmon can be many eV wide, and another zero could have counted. Its energy hasn't been tested against measurement."], "values": {"unscreened_plasma_energy_of_free_electrons_eV": 9.84, "polarisation_of_plasmon_and_onset": "none, as they are those of the mean ε", "lowest_plasmon_eV": 12.15, "interband_onset_eV": null, "reflectance_percent": {"450 nm": 91, "550 nm": 91, "633 nm": 91, "650 nm": 91}, "permittivity_at_633_nm": {"ε1": -47, "ε2": 18}, "interband_ε2": {"0.5 eV": 147, "0.75 eV": 103, "1 eV": 66, "1.25 eV": 56, "1.5 eV": 37, "2 eV": 16, "3 eV": 4.4, "5 eV": 0.93}, "plasmonic_quality_−ε1/ε2_at_633_nm": 2.7, "colour_CIELAB": {"L*": 96, "a*": 0, "b*": 0, "C*": 0}, "sunlight_absorbed_by_an_opaque_piece_percent": 9, "daylight_through_a_10_nm_film_percent": 12, "width_of_hyperbolic_range_eV": 0.0, "absorption_of_a_small_sphere_in_water_um2_per_um3": {"400 to 700 nm": 2.9, "700 to 1350 nm": 0.83}, "mean_interband_ε2_from_800_to_2500_nm": 77}, "structure": {"cell": {"a": 3.222, "c": 35.206}, "sites": [["Zn", "3a", 0, 0, 0], ["In", "6c", 0, 0, 0.1258], ["Ga", "6c", 0, 0, 0.389]], "relaxed_in": "r²SCAN", "starting_structure": "a calculated one from the Alexandria database"}, "ground_state": {"method": "r²SCAN", "program": "dft", "energy_above_hull_meV_per_atom": 135, "magnetic_order": "none"}, "notes_on_the_results": {"notes": ["The free electrons' plasma energy is 9.84 eV (9.8 across c and 9.9 along c). With the transitions between bands, the lowest plasmon lies at 12.15 eV, where the mean ε₁ rises through zero and ε₂, with the free electrons' part, is 0.17.", "The mean ε₂ of the transitions between bands is already over 1 at 0.3 eV, the lowest energy that is looked at, so no onset is given. A clear window, in which it stays under 1 just above the plasmon, is looked for only where the plasmon lies under 5 eV.", "The absorption of a small sphere of it in water has no strong, clear peak between 0.5 and 5 eV, but rises to 47 μm² per μm³ by 5 eV. The sphere's plasmon needs ε₁ near −3.5 and a small ε₂."]}, "run_times": {"this_property": ["r²SCAN single point with independent-particle optics (5 atoms, 675 k-points, 66 bands, k·p interpolation between the k-points): 47 s on 4 vCPUs (Intel Xeon)."]}}